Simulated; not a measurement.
{"formula": "RbTlSO4", "space_group": "Cmcm", "property": "spin–orbit splittings at the band edges", "method": {"name": "r²SCAN with spin–orbit coupling", "program": "dft", "known_error": "In our tests on 11 semiconductors with no atom heavier than tellurium, r²SCAN's split-off energies were typically 5% under the measured ones (in Carrier and Wei, arXiv:cond-mat/0403409), while its gaps are usually too narrow, and its spin splittings have had only one test against measurement (Sakano et al., arXiv:1205.3005)."}, "notes": ["The bands, and so the gap, were made self-consistent with spin–orbit coupling, with no atom moved.", "The crystal has an inversion, which with time reversal keeps every level twofold, so no band's spins are split.", "Coordinates of k are in the reciprocal axes of the conventional cell.", "The remaining notes are on the crystal's structure and ground state.", "The gap in r²SCAN is typically 20 to 30% too narrow, by our tests.", "With spin–orbit coupling a gap in r²SCAN is usually too narrow, so it needn't be nearer the real one than the gap without."], "values": {"r²SCAN_gap_without_the_coupling_eV": 3.87, "r²SCAN_gap_with_the_coupling_eV": 3.56, "valence_top_at": "near k = (0.17, 0, 0)", "conduction_bottom_at": "Γ", "valence_spin_splitting_meV": 0, "valence_spin_splitting_coefficient_α_eV_Å": 0, "conduction_spin_splitting_meV": 0, "conduction_spin_splitting_coefficient_α_eV_Å": 0}, "structure": {"cell": {"a": 6.057, "b": 10.406, "c": 8.216}, "sites": [["Rb", "4c", 0, 0.3126, 0.25], ["Tl", "4a", 0, 0, 0], ["S", "4c", 0, 0.6549, 0.25], ["O", "8f", 0, 0.2635, 0.6025], ["O", "8g", 0.2003, 0.571, 0.25]], "relaxed_in": "r²SCAN", "starting_structure": "a calculated one from the Alexandria database"}, "ground_state": {"method": "r²SCAN", "program": "dft", "energy_above_hull_meV_per_atom": 30, "magnetic_order": "none"}, "notes_on_the_results": {"notes": ["Without the coupling, neither edge is a threefold level that lies clear of the other bands, so no split-off energy is given."]}, "run_times": {"this_property": ["r²SCAN+SOC single point with band energies (14 atoms, 48 k-points, with a search for the band edges over many further k-points): 14 s on 16 vCPUs (Intel Xeon)."]}}